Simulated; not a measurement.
{"material": "amorphous W₇₆Al₂₄", "nominal_atomic_percent": {"Al": 24.0, "W": 76.0}, "how_its_cells_were_made": "The learned potential PET-MAD-S 1.6 cooled 6 melts of about 100 atoms (starting temperature 3200 to 3600 K) at 35 to 340 K/ps, with its pressure corrected to DFT's, to 45% of their starting temperature, and then to 300 K in a few ps. VASP, in r²SCAN at one k-point, without spin, then relaxed each glass's atoms and volume at 0 K. So fast a quench leaves more disorder than a real glass has, and the composition may really crystallise or unmix.", "cell": "Number 6 of 6. One cell's values scatter about the glass's.", "atoms_in_the_cell": {"Al": 24, "W": 76}, "structure": {"method": "A learned potential's quench, relaxed in r²SCAN by VASP.", "cubic_cell_side_angstrom": 11.708, "positions_angstrom": {"Al": [[0.35, 1.56, 0.58], [11.42, 3.83, 5.33], [7.39, 1.91, 11.02], [0.96, 3.94, 1.02], [4.27, 11.36, 0.96], [0.19, 5.33, 3.23], [5.6, 8.36, 3.35], [3.7, 9.26, 5.69], [2.01, 2.25, 6.21], [0.96, 7.39, 1.54], [11.03, 7.69, 4.18], [6.96, 4.43, 4.99], [8.12, 5.73, 0.85], [4.63, 10.79, 10.23], [0.48, 9.99, 9.55], [3.15, 8.69, 2.16], [0.77, 9.58, 3.28], [9.29, 3.26, 0.52], [9.84, 8.8, 8.8], [3.3, 0.75, 8.64], [8.94, 7.23, 10.75], [4.61, 3.45, 5.52], [6.33, 4.03, 0.4], [8.94, 4.72, 6.98]], "W": [[5.97, 1.1, 8.88], [5.17, 8.92, 0.44], [8.75, 2.3, 8.65], [1.08, 8.84, 6.2], [7.36, 0.46, 6.78], [4.19, 10.87, 3.64], [6.63, 10.71, 2.62], [5.77, 1.72, 1.74], [6.22, 10.16, 5.25], [2.12, 0.16, 10.86], [3.63, 1.71, 3.82], [9.27, 10.34, 2.08], [1.3, 4.46, 7.93], [2.38, 4.61, 4.87], [2.48, 9.35, 11.24], [10.44, 3.06, 2.87], [10.7, 5.98, 8.96], [5.76, 5.35, 7.2], [8.23, 11.34, 9.38], [11.27, 0.67, 9.74], [4.63, 1.78, 10.94], [2.75, 9.87, 8.21], [4.4, 0.65, 6.22], [6.97, 11.14, 0.12], [7.28, 6.27, 3.15], [11.07, 3.43, 10.11], [3.88, 3.22, 8.11], [10.74, 10.16, 5.39], [0.39, 6.14, 6.11], [8.11, 9.53, 6.99], [7.0, 8.94, 9.86], [11.24, 1.24, 5.25], [8.49, 8.73, 4.03], [6.15, 3.87, 9.44], [0.89, 11.67, 7.43], [7.77, 3.69, 2.71], [3.0, 2.22, 1.21], [7.31, 7.03, 5.66], [1.24, 5.47, 10.62], [5.25, 6.39, 1.48], [4.23, 8.21, 9.53], [4.69, 6.13, 4.74], [1.96, 11.62, 2.07], [0.06, 10.47, 0.61], [1.73, 11.58, 4.82], [2.75, 5.46, 2.28], [10.68, 5.52, 0.34], [9.53, 9.76, 11.2], [11.15, 0.3, 2.87], [10.01, 7.79, 1.62], [7.53, 8.35, 1.13], [5.5, 10.43, 7.86], [8.55, 4.66, 10.08], [1.24, 2.54, 3.35], [3.66, 5.6, 9.09], [3.83, 4.34, 11.46], [11.23, 2.48, 7.65], [6.63, 2.86, 6.98], [8.38, 1.2, 2.31], [2.06, 7.28, 4.19], [6.11, 6.45, 10.64], [8.69, 11.51, 4.62], [1.3, 7.46, 8.69], [4.99, 4.07, 2.91], [7.87, 6.78, 8.4], [9.43, 5.49, 4.37], [3.17, 6.89, 11.66], [5.51, 7.91, 7.33], [6.33, 1.4, 4.35], [9.9, 0.09, 7.3], [1.92, 2.8, 10.13], [11.53, 7.85, 10.89], [8.92, 2.53, 5.32], [3.06, 6.79, 6.81], [9.65, 0.69, 0.02], [9.87, 7.49, 6.52]]}}, "density": {"method": "The volume that VASP's r²SCAN gave after the learned potential's quench.", "known_error": "Against 31 measured amorphous metals it was 3% high on average, and its root-mean-square error in a change was 9%.", "g_per_cm3": 15.1}, "resistivity": {"method": "Calculated by the Kubo–Greenwood formula, in r²SCAN without spin, by our plane-wave PAW DFT code, at 500 eV on a shifted 3×3×3 mesh. The formula's delta function is broadened to a half-width of 0.1 eV at 1/e of its height. The conductivity is averaged over the axes. The structure is VASP's relaxed one, with no thermal motion, so the temperature enters only by the Fermi function. Spin–orbit coupling, localisation beyond the cell, and a real sample's impurities, voids and surfaces are left out.", "known_error": "It narrowly missed our bar on 93 measured amorphous metals with under 40% of Mn, Fe and Co. It was about 10% low on average, and the root-mean-square error of the logarithm was 26% (32% among films), against 53% for one constant. By a split made afterwards, the 71 that are based on transition metals give 21% against 28%, with 83% of clearly different pairs in the right order, where our bar is 85%. All ten that measure over 300 µΩ cm came out at 0.4 to 0.7 of that. Only one of the 93 held nitrogen, and none was a boride or phosphide of an early transition metal.", "cautions": ["Some of these results are doubtful; see the notes after them."], "at_300_k_microohm_cm": 155.0, "at_other_broadenings_microohm_cm": {"0.05 eV": 191.0, "0.2 eV": 154.0, "0.4 eV": 155.0}, "notes_on_the_results": {"cautions": ["Halving or doubling the broadening changes it by over a fifth, so it isn't converged.", "Among the checked alloys that were calculated at 100 to 200 µΩ cm, one constant did as well as this method (22%), so a small difference from another such alloy may not be real."]}}, "density_of_states": {"method": "Our sums over the same levels, in r²SCAN without spin, by our plane-wave PAW DFT code, each broadened by exp(−x²/s²) with s = 0.15 eV, and counting both spins.", "known_error": "It wasn't checked against measurements. A measured Sommerfeld coefficient is larger than the bare one, by the electrons' coupling to vibrations and spins.", "at_the_fermi_level_per_ev_and_atom": 0.56}, "run_times": ["r²SCAN ground state and Kubo–Greenwood sums in our DFT code (100 atoms): 197 s on 16 vCPUs (AMD EPYC)."]}